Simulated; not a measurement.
{"molecule": "TiCp(OMe)3", "what": "The cross section and rate for the ionisation of (cyclopentadienyl)trimethoxotitanium by electrons, with its polarisability, in the gas", "formula": "C8H14O3Ti", "ligands": {"Cp": "cyclopentadienyl", "OMe": "methoxo"}, "about": "Each species is calculated as one molecule in vacuum, in its lowest form found. Molecules are chosen to fill series, and some have never been made.", "series": ["The ions of Ti(OMe)3X, in the gas", "The ions of TiCpX3, in the gas", "The ions of TiCp(OMe)ₙ, in the gas"], "method": {"structure": "The lowest form found of the neutral, a singlet, from starts that the learned potential OrbMol-v2 proposed. It was relaxed in ωB97X-D3(BJ), in PySCF.", "cross_section": "The binary-encounter-Bethe (BEB) model of Kim and Rudd (Phys. Rev. A 50, 3954), a formula with no fitted constant, on the binding and kinetic energies of Hartree–Fock orbitals from PySCF 2.15.1. Those are in def2-TZVP. The level with the largest share (88%) of the orbital that ωB97X-D3(BJ)'s ion lacks is moved to ωB97M-V's vertical ionisation energy, as is any that lies above that, and the others keep Hartree–Fock's energies, which are often too deep. The rates depend strongly on those levels, so they're rougher than the peak. It's the total over all the ions that a collision gives, but leaves out excitation followed by autoionisation. Orbitals of like energies are listed together. Atoms beyond Ne have that basis uncontracted, and SBKJC core potentials, after Huo and Kim (Chem. Phys. Lett. 319, 576). Ionisation from those cores is left out.", "on_G₀W₀'s_levels": "The same sum, on ωB97X-D3(BJ)'s orbitals in that basis, with their binding energies from PySCF's G₀W₀ (density-fitted, by analytic continuation), and with no level moved. Each estimates a band of the photoelectron spectrum, without spin–orbit coupling, though beyond about 20 eV a real band often breaks up into satellites. Levels that DFT puts deeper than 40 eV only keep DFT's energies, and are marked so. A level's make-up is Löwdin's, in the free atoms' orbitals.", "dipole_and_polarisability": "ωB97M-V without its VV10 term, in PySCF, with all electrons in x2c-TZVPPall and diffuse functions. The polarisability is the electronic part alone, from the dipole in small static fields."}, "checks_against_measurements": ["On 1 measured peak cross section of a transition metal's compound, BEB on Hartree–Fock's levels is off by 0.30 Å² (2.0%), but that is too few to judge. BEB on G₀W₀'s levels is off by 9.7%.", "The rates, and the cross sections away from the peak, aren't checked.", "On 23 measured first photoelectron bands of transition metals' compounds (mostly closed shells), G₀W₀ is off by a mean of 0.25 eV (2.6%) and at most 0.7 eV, which passes the limit of 5% that was set beforehand. Their deeper levels aren't checked.", "On 16 measured polarisabilities (of hydrides, halides, three metallocenes and OsO4), ωB97M-V is off by a mean of 0.31 Å³ (3.6%), which passes the limit of 6% that was set beforehand, as do its trends. It had no case like this one, so this counts as unchecked."], "vertical_ionisation_energy_eV": {"ωB97M-V": 8.69, "PBE0-D3(BJ)": 8.37, "r²SCAN-D4": 8.13, "B2GP-PLYP-D3(BJ)": 8.55}, "Hartree–Fock_orbitals_[binding_eV,kinetic_eV,electrons]": [[9.4, 37.7, 2, "moved to the ionisation energy"], [9.5, 36.1, 2], [11.4, 53.7, 4], [11.7, 51.7, 2], [12.2, 49.6, 4], [12.5, 49.0, 2], [14.8, 36.6, 4], [15.0, 30.7, 2], [15.4, 35.2, 4], [15.9, 43.6, 2], [16.4, 39.9, 8], [16.8, 38.0, 4], [16.9, 46.4, 2], [17.1, 40.6, 2], [19.8, 26.1, 2], [20.6, 35.7, 4], [24.4, 43.7, 6], [26.7, 41.4, 4], [32.5, 39.0, 2], [35.3, 71.6, 6], [52.5, 66.0, 6], [82.8, 37.7, 2], [306.3, 435.9, 16], [558.4, 794.4, 6]], "BEB_cross_section_Å²": {"10 eV": 0.29, "12 eV": 1.02, "15 eV": 2.99, "20 eV": 7.9, "30 eV": 16.1, "50 eV": 23.7, "70 eV": 25.8, "100 eV": 25.7, "200 eV": 21.1, "500 eV": 12.7, "1000 eV": 7.81}, "its_peak": {"eV": 82, "Å²": 26.0}, "BEB_rate_coefficient_for_Maxwellian_electrons_m³_per_s": {"kT = 2 eV": {"value": 5.9e-16, "with_the_methods'_highest_and_lowest_ionisation_energies": [5.9e-16, 7.1e-16]}, "kT = 3 eV": {"value": 4.5e-15, "with_the_methods'_highest_and_lowest_ionisation_energies": [4.5e-15, 5e-15]}, "kT = 5 eV": {"value": 3e-14, "with_the_methods'_highest_and_lowest_ionisation_energies": [3e-14, 3.1e-14]}, "kT = 10 eV": {"value": 1.6e-13, "with_the_methods'_highest_and_lowest_ionisation_energies": [1.6e-13, 1.7e-13]}}, "on_G₀W₀'s_levels": {"G₀W₀_levels_[binding_eV,kinetic_eV,electrons,make-up]": [[8.8, 47.3, 2, "55% C 2p, 35% O 2p"], [9.0, 44.8, 2, "66% C 2p, 21% O 2p"], [9.7, 59.6, 2, "74% O 2p"], [10.1, 49.9, 4, "52% O 2p, 29% C 2p"], [10.7, 53.7, 4, "52% O 2p"], [11.0, 53.5, 2, "52% O 2p"], [13.4, 36.2, 6, "77% C 2p"], [13.9, 36.0, 4, "68% C 2p, 27% H 1s"], [14.5, 43.3, 2, "38% C 2p, 36% O 2p"], [14.9, 43.1, 2, "37% C 2p, 37% O 2p"], [15.0, 38.3, 8, "44% C 2p, 29% O 2p"], [15.2, 35.2, 2, "46% C 2p, 26% O 2p"], [15.2, 48.6, 2, "39% O 2p, 34% C 2p"], [15.3, 40.3, 2, "43% C 2p, 33% O 2p"], [17.8, 26.5, 2, "56% C 2p, 29% H 1s"], [18.3, 36.5, 4, "49% C 2p, 25% C 2s"], [21.5, 45.9, 6, "36% C 2s, 32% H 1s"], [22.8, 42.2, 4, "54% C 2s, 29% C 2p"], [27.3, 40.0, 2, "62% C 2s, 24% C 2p"], [29.6, 71.5, 6, "63% O 2s"], [44.7, 64.8, 6, "96% Ti 3p", "DFT's"], [69.9, 37.0, 2, "96% Ti 3s", "DFT's"], [280.2, 435.5, 16, "99% C 1s", "DFT's"], [522.2, 793.8, 6, "100% O 1s", "DFT's"]], "BEB_cross_section_Å²": {"10 eV": 0.336, "12 eV": 1.75, "15 eV": 4.49, "20 eV": 10.9, "30 eV": 20.4, "50 eV": 28.5, "70 eV": 30.6, "100 eV": 30.1, "200 eV": 24.4, "500 eV": 14.6, "1000 eV": 8.91}, "its_peak": {"eV": 78, "Å²": 30.7}, "BEB_rate_coefficient_for_Maxwellian_electrons_m³_per_s": {"kT = 2 eV": 8.8e-16, "kT = 3 eV": 6.6e-15, "kT = 5 eV": 4.1e-14, "kT = 10 eV": 2.1e-13}, "agreement": "Its first level, at 8.78 eV, is 1% above ωB97M-V's vertical ionisation energy. Its peak is 18% above that on Hartree–Fock's levels, and its rate at kT = 3 eV is 45% above theirs."}, "in_ωB97M-V": {"dipole_moment_D": 2.16, "mean_polarisability_Å³": 21.0}, "atoms_in_ωB97X-D3(BJ)_Å": "Ti 0.000 0.000 0.000; C -1.670 -0.201 1.663; C -1.841 -1.279 0.764; C -2.183 -0.747 -0.501; C -2.262 0.667 -0.374; C -1.945 1.003 0.957; H -1.360 -0.276 2.706; H -1.666 -2.332 0.985; H -2.334 -1.320 -1.416; H -2.482 1.371 -1.177; H -1.879 2.012 1.362; C -0.206 0.714 -2.975; O 0.319 0.384 -1.726; H -0.308 1.809 -3.084; H -1.200 0.255 -3.134; H 0.466 0.351 -3.772; C 0.908 2.145 1.998; O 0.934 1.201 0.971; H 0.242 1.832 2.824; H 0.559 3.126 1.626; H 1.922 2.279 2.412; C 1.415 -2.086 1.480; O 0.956 -1.518 0.286; H 2.136 -2.892 1.258; H 1.921 -1.331 2.112; H 0.585 -2.524 2.067", "run_times": ["ωB97X-D3(BJ) relaxations of a neutral species, with its vibrations, and its single points in four functionals and with spin–orbit coupling, and its ions at that structure, its Hartree–Fock orbitals and its dipole in small fields, in PySCF (26 atoms): 2,235 s on 16 vCPUs (AMD EPYC).", "ωB97X-D3(BJ) single points of a neutral and its cation, with the neutral's Hartree–Fock orbitals and G0W0 levels, in PySCF (26 atoms): 512 s on 16 vCPUs (Intel Xeon)."]}